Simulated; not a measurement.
{"property": "core-level binding energies and their shifts (XPS)", "surface": "bare NiSi(010), in the setting Pnma, whose b is the shortest axis", "species": "AlH3(NMe3) (trihydrido(trimethylamine)aluminium), adsorbed whole. Its Al is bonded to 2 Ni and 1 Si of the surface; 2 of its H are each bonded to 1 Ni of the surface; 1 of its H is bonded to 1 Si of the surface.", "structure_from": "r²SCAN+rVV10 in our DFT code relaxed it, after a search with a learned potential. It's the lowest structure found in which the adsorbate stays whole, but the search also met a lower product of a reaction. In that functional it lies at -2.44 eV from the clean slab and the free adsorbate.", "series": ["Core levels after adsorption of compounds of Al on bare NiSi(010), in the setting Pnma, whose b is the shortest axis, changing the ligands", "Core levels after adsorption of AlH3(NMe3) on bare silicides and aluminides, changing the compound"], "slab": "The slab was cut from the bulk crystal, with 5 atomic layers. The lowest 2 are held at the bulk's places. Here its cell has 40 Ni, 40 Si, Al, 12 H, 3 C and N in all, on 1.13 nm², which makes 0.89 of the added species per nm². This five-layer slab takes a (1×2) distortion of up to 0.5 Å, which is calculated and not a measured one, and an adsorbate can change it. The clean face is metastable, as a rearranged form of a slab of 80 atoms lies about 0.1 eV lower in r²SCAN+rVV10.", "definition": "A binding energy is the energy that takes one electron out of that atom's core shell, with the other electrons relaxed and the nuclei held, as in the main line of an X-ray photoelectron spectrum (XPS). It counts from the Fermi level. For a shift from a gas, the clean face's work function is added. A shift is this line less the other, so that a positive one is a higher binding energy. Its initial-state part is the change in the depth of the shell's Kohn–Sham level without a hole, and its final-state part is the rest, which is negative where the hole is better screened. Satellites, multiplets and vibrations are left out.", "method": "Plane-wave PAW DFT in VASP 6.6.1, in r²SCAN, RPBE and PBEsol, all on that one structure, with a cutoff of 450 eV, real-space projectors, Gaussian smearing of 0.15 eV, a shifted 3×3 mesh, and the Coulomb kernel cut off across the vacuum. The PAW files are Ni, Si_GW, Al_GW, H, C and N_GW. Each energy is the difference of two self-consistent total energies, with and without the hole (ΔSCF). The hole is spherical and has no spin, and the rest of the core is frozen. The runs have no spin. The electron goes to the Fermi level. Our own classical correction, for a charge and its mirror image with the calculated dipole, takes out the repulsion of the hole's periodic images. Charges are Bader's, from critic2, and count the hole's own. They're only a rough guide to a shift, since a hole makes its atom's basin swell, and the border between two atoms of one element moves easily. So a species' gain of Bader electrons overstates what the hole draws from the slab, most of all where its atom is bonded to the surface. A bond here is a distance within about 0.4 Å of the sum of two covalent radii.", "scale": "The calculation gives only differences, so each functional is made to match one measured line of each element, which no shift depends on: Al 2p3/2 at 72.7 eV from the Fermi level in aluminium (as given by Preobrajenski et al., 2021); N 1s at 405.52 eV in NH3 gas (as given by Jana and Herbert, 2023); C 1s at 290.84 eV in CH4 gas (as given by Wang and Chong, 2025); Ni 2p3/2 at 852.8 eV from the Fermi level in NiAl (as given by Hsu et al., 1988); Si 2p3/2 at 107.1 eV in SiH4 gas (our estimate from the 107.3 eV that Ozaki et al., 2016 give for Si 2p, which we take for the doublet's centre).", "known_errors": "Our lab check was on faces of metals, clean and with atoms or small molecules. r²SCAN missed 19 measured shifts of the substrate's own top atoms by 0.07 eV on average, or 20% of their mean size (RPBE by 0.06 eV and PBEsol by 0.06 eV), and by 0.1 at most, and had the right sign in 15 of the 15 of 0.2 eV or more. It missed 34 binding energies by 0.20 eV on average, or 0.05% (RPBE by 0.26 eV and PBEsol by 0.27 eV), and by 0.7 at most. In a change of those from one species or surface to another it missed by 0.29 eV, or 23% of the changes' mean size. That met our own marks. It had no case like this one, with such a species on this sort of substrate, so these values' errors may be larger. The scale of Al and Ni is set in a metallic crystal, and carries over to other materials less well. On such scales r²SCAN's binding energies of gases were off from measurements by -0.1 to +0.1 eV for Sn, -1.2 to -0.3 eV for Ti, -1.1 to -0.3 eV for Cr, +0.3 to +0.4 eV for Fe and +0.2 to +0.9 eV for Co (at most 0.3%), and no other element was tested. A distance between such a line and another element's has that error too, and shifts between like compounds should be surer. On the molecules by which we chose the PAW files, r²SCAN's shifts differed on average from those of all-electron PySCF, whose whole core relaxes, by 0.15 eV for Al (6%; 6 molecules; 0.09 eV in the final-state part alone), 0.04 eV for N (1%; 8 molecules; 0.02 eV in the final-state part alone), 0.05 eV for C (1%; 10 molecules; 0.03 eV in the final-state part alone), 0.08 eV for Ni (8%; 3 molecules; 0.23 eV in the final-state part alone) and 0.18 eV for Si (7%; 6 molecules; 0.11 eV in the final-state part alone). In tests on Al, Cu or Ru, a line moved by 0.02 eV on average and 0.07 at most with the holes twice as far apart, at the same coverage (6 holes, in PBEsol); by 0.01 eV on average and 0.02 at most with a finer k-mesh (6 holes, in PBEsol); by 0.04 eV on average and 0.14 at most with a cutoff of 600 eV and exact projectors (6 holes, in r²SCAN). At the top of a tall species the holes' distance moved one by 0.11 eV. No thicker slab of a metal was tested. No shift of a surface species from a free molecule was checked against measurements, and such a one also has the error of the face's vacuum level. The lines are for this coverage, and include the field of the species in the other cells. In three PBEsol tests outside metals, a quarter of the coverage moved a line by 0.14 to 0.37 eV, or 14 to 27% of the species' change to the vacuum level. A line also depends on its structure: bonds 0.02 Å shorter moved one molecule's Hf 4f by 0.22 eV.", "substrate": {"about": "Its own lines are of a hole in a supercell of 96 atoms of the bulk crystal, at the slab's calculated lattice. The scales' crystals have lattices of their own, so even a pure metal's line can differ a little from the one that sets its scale.", "binding_energy_eV": {"Ni 2p3/2": {"r²SCAN": 853.74, "RPBE": 853.68, "PBEsol": 853.66}, "Si 2p3/2": {"r²SCAN": 99.57, "RPBE": 99.68, "PBEsol": 99.77}}, "clean_face's_work_function_eV": {"r²SCAN": 4.72, "RPBE": 4.54, "PBEsol": 4.73}, "work_function_with_the_species_in_r²SCAN_eV": 2.66}, "lines": [{"line": "Al 2p3/2", "atom": "Al1", "which_is": "Al in AlH3(NMe3), bonded to 3 H and N, and to 2 Ni and Si of the surface", "atoms_like_it_with_itself": 1, "bond_lengths_ang": {"H": [1.71, 1.75, 1.79], "N": [2.01], "surface Ni": [2.3, 2.34], "surface Si": [2.65]}, "height_over_the_clean_face's_outermost_heavy_atom_ang": 1.7, "binding_energy_eV": {"r²SCAN": 73.88, "RPBE": 73.85, "PBEsol": 73.74}, "shifts": [{"from": "free AlH3(NMe3)'s Al bonded to 3 H and N", "eV": {"r²SCAN": 0.12, "RPBE": -0.07, "PBEsol": 0.04}, "initial-state_part_in_r²SCAN_eV": 3.14, "final-state_part_in_r²SCAN_eV": -3.02}], "in_r²SCAN": {"bader_charge_without_and_with_the_hole_e": [2.2, 1.62], "species'_gain_of_bader_electrons_with_the_hole": 1.12, "correction_for_the_hole's_images_already_included_eV": -0.01}}, {"line": "N 1s", "atom": "N2", "which_is": "N in AlH3(NMe3), bonded to 3 C and Al", "atoms_like_it_with_itself": 1, "bond_lengths_ang": {"C": [1.48, 1.48, 1.48], "Al": [2.01]}, "height_over_the_clean_face's_outermost_heavy_atom_ang": 3.6, "doubt": "With a hole in every cell the work function is under 2 eV, so the species probably draws too many electrons. In one such test, putting the holes twice as far apart cut those by 30%, and the line by 0.11 eV.", "binding_energy_eV": {"r²SCAN": 402.12, "RPBE": 402.09, "PBEsol": 402.13}, "shifts": [{"from": "free AlH3(NMe3)'s N bonded to 3 C and Al", "eV": {"r²SCAN": 0.28, "RPBE": 0.11, "PBEsol": 0.15}, "initial-state_part_in_r²SCAN_eV": 2.06, "final-state_part_in_r²SCAN_eV": -1.78}], "in_r²SCAN": {"bader_charge_without_and_with_the_hole_e": [-1.29, -1.21], "species'_gain_of_bader_electrons_with_the_hole": 0.6, "correction_for_the_hole's_images_already_included_eV": -0.11}}, {"line": "C 1s", "atom": "C3", "which_is": "C in AlH3(NMe3), bonded to 3 H and N", "atoms_like_it_with_itself": 3, "bond_lengths_ang": {"H": [1.09, 1.09, 1.09], "N": [1.48]}, "height_over_the_clean_face's_outermost_heavy_atom_ang": 3.9, "doubt": "With a hole in every cell the work function is under 2 eV, so the species probably draws too many electrons. In one such test, putting the holes twice as far apart cut those by 30%, and the line by 0.11 eV.", "binding_energy_eV": {"r²SCAN": 287.58, "RPBE": 287.44, "PBEsol": 287.39}, "shifts": [{"from": "free AlH3(NMe3)'s C bonded to 3 H and N", "eV": {"r²SCAN": 0.16, "RPBE": -0.08, "PBEsol": 0.01}, "initial-state_part_in_r²SCAN_eV": 1.78, "final-state_part_in_r²SCAN_eV": -1.62}], "in_r²SCAN": {"bader_charge_without_and_with_the_hole_e": [0.21, -0.82], "species'_gain_of_bader_electrons_with_the_hole": 0.67, "range_of_the_like_atoms'_initial-state_shifts_from_this_one_eV": [-0.03, 0.1], "correction_for_the_hole's_images_already_included_eV": -0.03}}, {"line": "Ni 2p3/2", "atom": "Ni4", "which_is": "surface Ni bonded to H and 4 Si, and to Al of the species", "atoms_like_it_with_itself": 1, "bond_lengths_ang": {"H": [1.62], "Si": [2.26, 2.27, 2.32, 2.42], "species Al": [2.34]}, "height_over_the_clean_face's_outermost_heavy_atom_ang": 0.2, "binding_energy_eV": {"r²SCAN": 853.45, "RPBE": 853.4, "PBEsol": 853.4}, "shifts": [{"from": "the substrate's own line", "eV": {"r²SCAN": -0.29, "RPBE": -0.28, "PBEsol": -0.27}, "initial-state_part_in_r²SCAN_eV": -0.3, "final-state_part_in_r²SCAN_eV": 0.01}], "in_r²SCAN": {"bader_charge_without_and_with_the_hole_e": [-0.61, -0.17], "correction_for_the_hole's_images_already_included_eV": 0.0}}, {"line": "Si 2p3/2", "atom": "Si5", "which_is": "surface Si bonded to H, 4 Ni and Si, and to Al of the species", "atoms_like_it_with_itself": 1, "bond_lengths_ang": {"H": [1.64], "Ni": [2.23, 2.29, 2.36, 2.62], "Si": [2.44], "species Al": [2.65]}, "height_over_the_clean_face's_outermost_heavy_atom_ang": -0.1, "binding_energy_eV": {"r²SCAN": 99.75, "RPBE": 99.81, "PBEsol": 99.9}, "shifts": [{"from": "the substrate's own line", "eV": {"r²SCAN": 0.18, "RPBE": 0.13, "PBEsol": 0.13}, "initial-state_part_in_r²SCAN_eV": 0.14, "final-state_part_in_r²SCAN_eV": 0.04}], "in_r²SCAN": {"bader_charge_without_and_with_the_hole_e": [0.61, -0.29], "correction_for_the_hole's_images_already_included_eV": 0.0}}, {"line": "Ni 2p3/2", "atom": "Ni6", "which_is": "surface Ni bonded to H and 5 Si, and to Al of the species", "atoms_like_it_with_itself": 1, "bond_lengths_ang": {"H": [1.6], "Si": [2.35, 2.36, 2.5, 2.62, 2.62], "species Al": [2.3]}, "height_over_the_clean_face's_outermost_heavy_atom_ang": 0.2, "binding_energy_eV": {"r²SCAN": 853.19, "RPBE": 853.16, "PBEsol": 853.17}, "shifts": [{"from": "the substrate's own line", "eV": {"r²SCAN": -0.55, "RPBE": -0.51, "PBEsol": -0.49}, "initial-state_part_in_r²SCAN_eV": -0.35, "final-state_part_in_r²SCAN_eV": -0.2}], "in_r²SCAN": {"bader_charge_without_and_with_the_hole_e": [-0.34, 0.03], "correction_for_the_hole's_images_already_included_eV": 0.0}}], "agreement_of_the_functionals": {"shifts_whose_sign_they_agree_on": 4, "shifts_whose_sign_they_disagree_on": 0, "other_shifts_within_0.1_eV_of_zero_in_one_or_more": 2, "their_mean_span": "0.12 eV, or 45% of the shifts' mean size"}, "clean_face's_top_atoms'_binding_energies_in_r²SCAN_eV": ["Si bonded to 4 Ni and Si, 0.0 Å deep: 98.99", "Ni bonded to 4 Si, 0.0 Å deep: 852.90", "Si bonded to 5 Ni, 0.0 Å deep: 99.49", "Ni bonded to 5 Si, 0.1 Å deep: 852.82", "Ni bonded to 6 Si, 1.4 Å deep: 853.49", "Si bonded to 6 Ni and Si, 1.7 Å deep: 99.35", "Ni bonded to 6 Si, 2.0 Å deep: 853.55"], "structure": {"about": "In Å, with z along the outward normal. The atoms with lines are numbered, and the rest of the species and the slab's nearest atoms follow.", "cell_ang": [[10.179, 0.0, 0.0], [0.0, 11.095, 0.0], [0.0, 0.0, 23.0]], "atoms": ["Al1 0.00 0.00 0.00", "N2 -0.21 0.48 1.94", "C3 -1.64 0.67 2.27", "Ni4 1.73 -0.50 -1.49", "Si5 -1.74 0.97 -1.75", "Ni6 -0.90 -1.49 -1.50", "H -1.00 1.44 -0.37", "H -1.00 -1.42 0.10", "H 1.71 -0.12 0.09", "C 0.35 -0.62 2.74", "C 0.54 1.74 2.21", "H -0.20 -1.54 2.53", "H 1.40 -0.77 2.47", "H 0.27 -0.38 3.81", "H -2.19 -0.24 2.02", "H -1.75 0.89 3.34", "H -2.05 1.50 1.69", "H 0.45 1.99 3.27", "H 1.58 1.59 1.94", "H 0.13 2.54 1.60", "Ni -3.41 -0.49 -1.72", "Si 2.65 -1.49 -3.31", "Si 3.46 0.97 -1.62", "Ni -3.31 2.01 -3.05", "Si 0.21 0.31 -3.05", "Si 1.04 -2.80 -1.71", "Ni -0.74 2.59 -3.15", "Si -2.38 -1.52 -3.35", "Si -1.60 -3.89 -1.66", "Ni -0.69 -2.95 -3.53", "Ni 4.29 -1.19 -1.77", "Ni 1.81 1.97 -3.03", "Si 0.84 3.60 -1.58", "Si -1.67 1.43 -4.90", "Ni 1.73 -0.09 -4.91", "Si 6.03 -2.73 -1.67", "Ni -0.81 -0.76 -4.90", "Si -4.91 0.36 -3.18", "Si -2.36 4.21 -3.13"]}, "run_times": ["the ground state of a slab in VASP, in PBEsol and then RPBE and then r²SCAN (97 atoms): 1,709 s on 16 vCPUs (Intel Xeon).", "a core hole of a slab in VASP, in PBEsol and then RPBE and then r²SCAN, 6 runs (97 atoms): 1,550 to 2,134 s each on 16 vCPUs (AMD EPYC, Intel Xeon)."]}